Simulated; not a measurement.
{"formula": "Ba2SrTe3", "space_group": "Immm", "property": "refractive index and optical absorption", "method": {"name": "r²SCAN with spin–orbit coupling, by independent particles, with the shift that would give HSE06's gap without the coupling, and without excitons, local fields or phonons", "program": "dft", "known_error": "In our tests it missed 15 measured gaps of compounds of Tl, Pb or Bi by 0.4 eV on average, mostly too low, and eight refractive indices were 4% too high."}, "notes": ["Each transition is smeared by 0.1 eV, which limits how well an onset is placed.", "The onsets share the error of HSE06's gap. In our tests on 150 semiconductors to which it gave 1 to 4 eV, HSE06 missed the measured gap by 0.3 eV on average, and was up to about 1 eV too narrow in ionic ones.", "The remaining notes are on the crystal's structure and ground state.", "The gap in r²SCAN+rVV10 is typically 20 to 30% too narrow, by our tests.", "With spin–orbit coupling a gap in r²SCAN+rVV10 is usually too narrow, so it needn't be nearer the real one than the gap without."], "structure": {"cell": {"a": 4.873, "b": 6.917, "c": 14.644}, "sites": [["Ba", "4i", 0, 0, 0.3322], ["Sr", "2a", 0, 0, 0], ["Te", "2d", 0.5, 0, 0.5], ["Te", "4j", 0.5, 0, 0.1593]], "relaxed_in": "r²SCAN+rVV10", "starting_structure": "a calculated one from the Alexandria database"}, "values": {"refractive_index_at_long_wavelengths": 2.33, "electronic_permittivity": 5.43, "refractive_index_at_589_nm": 2.54, "refractive_index_at_589_nm_by_polarisation": {"along a": 2.54, "along b": 2.54, "along c": 2.55}, "birefringence_at_long_wavelengths": 0.003, "birefringence_at_589_nm": 0.007, "abbe_number": null, "onset_of_direct_absorption_at_1_per_μm_eV": 2.55, "onset_above_band_gap_eV": 0.48, "onset_of_direct_absorption_at_10_per_μm_eV": 3.06, "direct_absorption_at_589_nm_per_μm": 0, "efficiency_of_an_ideal_solar_cell_0.5_μm_thick_by_direct_absorption_percent": 8.8}, "ground_state": {"method": "r²SCAN+rVV10", "program": "dft", "energy_above_hull_meV_per_atom": 11, "magnetic_order": "none"}, "notes_on_the_results": {"notes": ["Every transition is moved up by 0.36 eV, which without the coupling would make the least direct gap 2.75 eV, as in HSE06. The coupling narrows r²SCAN's least direct gap by 0.20 eV, to 2.19 eV, which the shift makes 2.55 eV. It narrows r²SCAN's band gap by 0.26 eV, and the same change turns the 2.33 eV in HSE06 into 2.06 eV.", "Up to 10 eV, the mean ε₂, smoothed by 0.1 eV, has a peak of 8.3 at 6.0 eV.", "The mean index rises by 0.2965 from 656 to 486 nm, for an Abbe number of 5.2, which doesn't count, since the crystal absorbs at or near those wavelengths.", "Sunlight (AM1.5G) offers 13.2 mA/cm² above the band gap of 2.06 eV, of which a film 500 nm thick on a mirror, with no reflection at its front, absorbs 5.5 by direct transitions. With only the radiative loss of a perfect absorber with that gap, a film's efficiency would be 8.8%. With so indirect a gap a real film also absorbs with a phonon's help, as silicon does, and could be far more efficient.", "Without the coupling, by the same functional and shift, absorption would reach 1 per μm at 2.75 eV, which is 0.42 eV above its band gap of 2.33 eV; the index at 589 nm would be 2.52; a film's efficiency would be 6.3%."]}, "run_times": {"this_property": ["r²SCAN single point, 2 runs (6 atoms): 9 s (48 k-points) and 11 s (160 k-points) on 4 vCPUs (AMD EPYC).", "r²SCAN single point with band energies, 5 runs (6 atoms, 48 k-points): from 8 s (bands at 17 k-points) to 12 s (bands at 42 k-points) on 4 vCPUs (AMD EPYC), summing to 45 s.", "HSE06 single point with band energies, 2 runs (6 atoms, 48 k-points): 12 s (bands at 1 k-point) and 15 s (bands at 4 k-points) on 16 vCPUs (AMD EPYC).", "r²SCAN+SOC single point with band energies (6 atoms, 48 k-points, with a search for the band edges over many further k-points): 12 s on 16 vCPUs (AMD EPYC).", "r²SCAN+SOC single point with independent-particle optics (6 atoms, 48 k-points, 3,072-point k-mesh for the optics, 192 bands): 5.2 min on 16 vCPUs (AMD EPYC).", "r²SCAN single point with independent-particle optics (6 atoms, 48 k-points, 3,072-point k-mesh for the optics, 96 bands): 57 s on 16 vCPUs (AMD EPYC).", "r²SCAN single point with independent-particle optics (6 atoms, 64 k-points, 32-point k-mesh for the optics, 96 bands, k·p interpolation between the k-points): 52 s on 4 vCPUs (AMD EPYC).", "Together these used 1.9 vCPU-hours."]}}